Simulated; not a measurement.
{"formula": "SmRh6Ge4", "space_group": "P-6m2", "property": "electric field gradients and quadrupole couplings", "method": {"name": "r²SCAN", "program": "our DFT code", "known_error": "In our tests on 74 crystals, 83 quadrupole couplings of various elements lay typically 10% from the measured ones, and within 25% four times in five, though small ones can be far off."}, "notes": ["The gradients are for atoms at rest. Vzz is the tensor's principal value of largest size. A coupling is the size of eQVzz/h, for the isotope's tabulated quadrupole moment Q (Stone, IAEA, INDC(NDS)-0833, 2021). A site's number counts its element's sites in the structure's order.", "In our tests on five metals of lanthanides with 4f in the core, each relaxed in both codes, our DFT code's and VASP's gradients at atoms other than the lanthanide and Pt differed by up to a quarter, and small ones and their asymmetries by more.", "Any hyperfine field from the 4f moments of Sm is left out.", "The remaining notes are on the crystal's structure and ground state.", "Sm is calculated as trivalent, with its 4f electrons held in the core, so their moment and levels are left out. Its PAW file is pslibrary's, regenerated with an added f projector that was set by agreement with VASP."], "caution": "Some of these results are doubtful; see the notes after them.", "structure": {"cell": {"a": 7.154, "c": 3.841}, "sites": [["Sm", "1a", 0, 0, 0], ["Rh", "3j", 0.5332, 0.4668, 0], ["Rh", "3k", 0.1999, 0.8001, 0.5], ["Ge", "1c", "1/3", "2/3", 0], ["Ge", "3k", 0.8022, 0.1978, 0.5]], "relaxed_in": "r²SCAN", "starting_structure": "a calculated one from the Materials Project"}, "values": {"sites": {"Sm": {"Vzz_1e21_V_per_m2": null}, "Rh1": {"Vzz_1e21_V_per_m2": 4.74, "asymmetry": 0.75}, "Rh2": {"Vzz_1e21_V_per_m2": -5.08, "asymmetry": 0.41}, "Ge1": {"Vzz_1e21_V_per_m2": 1.67, "asymmetry": 0.0, "Vzz_axis": "along c", "isotope": "73Ge", "quadrupole_coupling_size_MHz": 7.9, "highest_NQR_line_MHz": 1.32}, "Ge2": {"Vzz_1e21_V_per_m2": 8.05, "asymmetry": 0.45, "Vzz_axis": "at right angles to c", "isotope": "73Ge", "quadrupole_coupling_size_MHz": 38.1, "highest_NQR_line_MHz": 6.25}}}, "ground_state": {"method": "r²SCAN", "program": "our DFT code", "energy_above_hull_meV_per_atom": 0, "magnetic_order_without_4f_moments": "none"}, "notes_on_the_results": {"notes": ["In 10²¹ V/m², Vzz comes out as −7.47 (asymmetry 0.00) at Sm. That isn't given as a value, since the 4f electrons are frozen as a round shell, which leaves out their own gradient.", "By Löwdin's projections, Ge1's p orbital along the axis of Vzz holds 0.91 electrons, and the two across it 0.95 each on average; Ge2's p orbital along the axis of Vzz holds 0.85 electrons, and the two across it 0.98 each on average. These counts move charge from anions to cations, so they compare only between sites with like neighbours, and to about 0.03 electron. In our tests an imbalance of under 0.2 electron followed the gradient poorly.", "At Rh1 and Rh2, a coarser mesh of k-points may change the gradient by up to a quarter, or by 0.04 × 10²¹ V/m² where it is small."]}, "run_times": {"this_property": ["Our DFT code, r²SCAN single point with electric field gradients (11 atoms, 1,377 k-points): 17 s on 16 vCPUs (AMD EPYC).", "Our DFT code, r²SCAN single point with electric field gradients (11 atoms, 637 k-points): 36 s on 4 vCPUs (AMD EPYC).", "Our DFT code, r²SCAN single point (11 atoms, 637 k-points): 51 s on 4 vCPUs (AMD EPYC).", "Together these used 10 vCPU-minutes."]}}